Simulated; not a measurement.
{"material": "amorphous La₅₄Y₂₄Al₂₂ oxide", "nominal_atomic_percent": {"Al": 8.8, "La": 21.6, "O": 60.0, "Y": 9.6}, "how_its_cells_were_made": "The learned potential PET-MAD-S 1.6 cooled 6 melts of about 100 atoms (starting temperature 3800 to 4400 K) at 84 to 97 K/ps, with its pressure corrected to DFT's, to 45% of their starting temperature, and then to 300 K in a few ps. VASP, in r²SCAN+rVV10 without spin, then relaxed each glass's atoms and volume at 0 K. Springs kept the hot anions from pairing. So fast a quench leaves more disorder than a real glass has, and the composition may really crystallise or unmix.", "cells": 6, "density": {"method": "The volume that VASP's r²SCAN+rVV10 gave after the learned potential's quench.", "known_error": "It was 4% from the measured density (root mean square) in 45 oxide glasses and dense films.", "g_per_cm3": 5.46}, "thermal_conductivity": {"method": "Calculated by the harmonic theory of Allen and Feldman, in r²SCAN+rVV10 without spin, by our plane-wave PAW DFT code. That relaxed each cell's atoms again at its volume, to 0.003 eV/Å, and found its force constants by perturbation theory, at 500 eV and Γ. They were interpolated to 4×4×4 wavevectors, with the long-ranged forces of the Born charges. A mode's diffusivity sums its couplings to the others by the heat flux, and we gave that sum's delta function a Gaussian's standard deviation of 0.93 to 0.96 meV, which is four spacings of the lower half of the modes. The modes have Bose–Einstein statistics, and the structure is frozen at every temperature. Anharmonicity, the long free paths of sound waves, any electrons' heat and a film's interfaces are left out.", "known_error": "It usually reads low, and it failed its check on films. For about 55 bulk oxide glasses at room temperature, it gave a median 0.8 of the measured value, and 0.65 to 1.1 for eight in ten. About a quarter of those were measured as diffusivities, which we multiplied by our own heat capacities. For 19 oxide and nitride films the median was 0.8 too, but that range was 0.5 to 1.6, and it predicted the changes between one laboratory's films no better than assuming none. In–Zn and In–Ga–Zn oxides read 0.45 to 0.75, and no oxide of Hf or Zr could be checked. Other temperatures are nearly unchecked, and the cold values can be much lower still, as Si₃N₄'s was at 100 K.", "numerical_tests": "In tests on three to fourteen oxide cells each, other k-points, a higher cutoff or HSE06 moved the value at 300 K by under 2%. Twice the atoms moved Al₂O₃'s by 2%, and SiO₂'s by −1 ± 8%. VASP's force constants, with our own sum, agreed within 3% in two cells.", "cautions": ["Some of these results are doubtful; see the notes after them."], "at_300_k_w_per_m_k": 0.751, "its_standard_error_over_the_cells": 0.01, "by_cell_at_300_k_w_per_m_k": {"1": 0.782, "2": 0.736, "3": 0.697, "4": 0.731, "5": 0.775, "6": 0.788}, "thermal_diffusivity_at_300_k_mm2_per_s": 0.348, "by_temperature_w_per_m_k": {"100 K": 0.418, "150 K": 0.558, "200 K": 0.65, "250 K": 0.711, "300 K": 0.751, "400 K": 0.8, "500 K": 0.825, "600 K": 0.84}, "notes_on_the_results": {"cautions": ["In cell 6, some interpolated modes away from Γ are imaginary, and are left out."]}}, "minimum_thermal_conductivity": {"method": "Cahill and Pohl's formula, for comparison, with the speeds of sound from Voigt's averages of VASP's r²SCAN+rVV10 elastic constants. For those a learned potential proposed how the ions follow a strain.", "known_error": "For about 75 oxides and nitrides, the value at 300 K was a median 1.0 times the measured one, and 0.7 to 1.6 for eight in ten. Such cells' Young's moduli average about a fifth under the measured ones, so the speeds are probably a tenth low.", "longitudinal_and_transverse_speeds_km_per_s": [4.96, 2.49], "at_300_k_w_per_m_k": 0.81, "at_high_temperature_w_per_m_k": 0.9}, "thermodynamics": {"method": "Our harmonic sums over the same r²SCAN+rVV10 modes of our DFT code, at constant volume.", "known_error": "They weren't checked against measurements. They leave out anharmonicity, expansion, the glass transition and the configurational entropy.", "heat_capacity_j_per_g_k": {"100 K": 0.184, "150 K": 0.266, "200 K": 0.325, "250 K": 0.366, "300 K": 0.395, "400 K": 0.432, "500 K": 0.452, "600 K": 0.464}, "vibrational_entropy_at_300_k_j_per_k_and_mole_of_atoms": 22.8, "zero_point_energy_mev_per_atom": 59.6}, "vibrations": {"method": "Our sums over the same harmonic r²SCAN+rVV10 modes and Allen–Feldman diffusivities of our DFT code, with the cells pooled. A participation ratio is 1 where all atoms share a mode's energy equally.", "known_error": "They weren't checked against measurements. In four cells of various glasses, VASP's wavenumbers agreed within about 5 cm⁻¹ (root mean square). So small a cell describes the lowest band poorly, and overstates a localised mode's participation ratio.", "columns": ["per cent of the modes", "their mean diffusivity in mm²/s", "per cent of the conductivity at 300 K", "their mean participation ratio at Γ", "per cent of the infrared intensity at Γ, by the Born charges of every cell"], "by_wavenumber_per_cm": {"0 to 50": [2.5, 0.802, 7.1, 0.2, 0.3], "50 to 100": [9.5, 0.514, 17.4, 0.24, 1.5], "100 to 150": [11.4, 0.433, 17.2, 0.29, 3.8], "150 to 200": [10.1, 0.341, 11.6, 0.38, 7.6], "200 to 250": [9.5, 0.272, 8.4, 0.41, 14.9], "250 to 300": [9.7, 0.284, 8.6, 0.37, 15.6], "300 to 350": [9.2, 0.299, 8.1, 0.36, 15.2], "350 to 400": [8.2, 0.303, 6.9, 0.34, 9.7], "400 to 450": [6.3, 0.309, 5.0, 0.35, 6.2], "450 to 500": [4.7, 0.333, 3.7, 0.36, 3.5], "500 to 550": [4.8, 0.286, 3.0, 0.29, 2.6], "550 to 600": [2.9, 0.184, 1.1, 0.19, 2.2], "600 to 650": [2.1, 0.106, 0.4, 0.09, 2.4], "650 to 700": [2.6, 0.104, 0.4, 0.09, 3.7], "700 to 750": [2.9, 0.13, 0.5, 0.1, 4.9], "750 to 800": [2.1, 0.129, 0.3, 0.08, 3.3], "800 to 850": [1.4, 0.096, 0.1, 0.05, 2.1], "850 to 900": [0.2, 0.028, 0.0, 0.03, 0.3], "900 to 950": [0.1, 0.006, 0.0, 0.02, 0.1]}}, "dielectric_response": {"method": "Perturbation theory in r²SCAN+rVV10 by our DFT code, on a shifted 2×2×2 mesh, with the ions' part from the harmonic modes at Γ. One soft mode can dominate that part in a cell, so these are medians over every cell.", "known_error": "These weren't themselves checked against measurements. In 356 oxide cells both constants were a median 2% above those of a method in VASP, whose static constant erred by about 25% against measured oxides. That one was 1.6 to 1.8 times too high for five of nine films with much La or Zr, and only 0.4 to 0.6 of the four highest measured constants, those of Nb₂O₅, SrTa₂O₆, LaLuO₃ and a bismuth borate.", "electronic_dielectric_constant": 3.92, "static_dielectric_constant": 21.1, "mean_born_charges_e": {"Al": 2.66, "La": 4.02, "O": -2.42, "Y": 3.67}}, "run_times": ["r²SCAN+rVV10 relaxation, perturbation theory with a field and Allen–Feldman sums in our DFT code, 6 runs (100 atoms): 632 to 766 s each on 16 vCPUs (AMD EPYC)."]}